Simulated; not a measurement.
{"formula": "Fe4NiIr2", "space_group": "C2/c", "property": "magnetic ground state among collinear orders", "method": {"name": "r²SCAN", "program": "dft", "known_error": "On metals of V to Ni other than oxides and halides in our tests, it told rightly whether a magnet has a net moment or is an antiferromagnet in 82 of 96, made strong magnets' net moments 14% too large on average, and gave moments to 13 of 22 that have no magnetic order. Its competing phases and elements may have used any of our builds. Put on one zero, their energies agreed within 0.13 meV per atom in nine of ten, but about one magnetic run in fifty ended in another state."}, "notes": ["The moments are spins alone, and a site's is that within a sphere whose radius is about 0.4 of its atom's shortest bond.", "A label such as Fe1 counts that element's sites, in the structure's order.", "The values with spin–orbit coupling rest on a further run, with no atom moved and the spins started along c. All the others leave it out.", "r²SCAN puts the magnetic metals Cr, Fe and Co too low in energy beside many of their compounds, so one that has been made can seem unstable, most of all where that element is among its competing phases.", "Plain r²SCAN's moments in the antiferromagnetic metals that we tested were about right where the measured ones are large, but 1 to 2 μB too high where those are about 2 μB or less. Plain r²SCAN also gives moments, small or large, to many metals that have no magnetic order."], "caution": "Some of these results are doubtful; see the notes after them.", "values": {"magnetic_order": "antiferromagnetic", "kind_of_order_is_decided_in_this_method": false, "net_moment_μB_per_formula_unit": 0.0, "site_moments_μB": {"Fe1": [2.95, -2.95], "Fe2": [3.03, -3.03], "Ni": [0.88, -0.88], "Ir": [0.15, -0.15]}, "with_spin_orbit": {"sizes_of_spin_moments_μB": {"Fe": 2.98, "Ni": 0.88, "Ir": 0.14}}, "without_it_on_the_same_k_points": {"sizes_of_spin_moments_μB": {"Fe": 2.99, "Ni": 0.88, "Ir": 0.15}}, "list_of_orders": [{"order": "parallel spins", "energy_meV_per_magnetic_atom": 0}, {"order": "the ground state's order (spins opposed in none of the Fe1–Fe1 pairs at 2.44 Å, none of the Fe1–Fe2 pairs at 2.60 Å and all of the Fe2–Fe2 pairs at 3.80 Å)", "energy_meV_per_magnetic_atom": 3.5}, {"order": "spins opposed in none of the Fe1–Fe1 pairs at 2.44 Å, 1/4 of the Fe1–Fe2 pairs at 2.60 Å and half of the Fe2–Fe2 pairs at 3.80 Å", "energy_meV_per_magnetic_atom": 59}, {"order": "spins opposed in all of the Fe1–Fe1 pairs at 2.44 Å, none of the Fe1–Fe2 pairs at 2.60 Å and all of the Fe2–Fe2 pairs at 3.80 Å", "energy_meV_per_magnetic_atom": 131}]}, "structure": {"cell": {"a": 15.103, "b": 4.619, "c": 5.054, "beta": 92.09}, "sites": [["Fe", "8f", 0.0651, 0.0982, 0.3997], ["Fe", "8f", 0.1371, 0.4099, 0.0307], ["Ni", "4e", 0, 0.5792, 0.25], ["Ir", "8f", 0.2109, 0.0843, 0.6752]], "relaxed_in": "r²SCAN", "starting_structure": "a calculated one from the Alexandria database"}, "ground_state": {"method": "r²SCAN", "program": "dft", "energy_above_hull_meV_per_atom": 145}, "notes_on_the_results": {"notes": ["By their coarse meshes of k-points, the list's energies can be several meV off.", "The magnetic order is undecided, since the lowest states are too close to rank with confidence. One of them has a net moment of 13.0 μB per formula unit, and the values are for another. Spins are parallel out to 3.71 Å, and opposed in all of the Fe2–Fe2 pairs at 3.74 Å and in none of the Fe1–Ni pairs at 3.74 Å.", "This is the lowest state found from 58 collinear starts. The list's distances and energies, per Fe or Ni atom, are from rougher runs with fewer k-points, on the structure relaxed from parallel spins. With the two compared states relaxed and with the full k-points, this state lies 2.4 meV per Fe or Ni atom below parallel spins. The list leaves out further states, from +76 up."]}}